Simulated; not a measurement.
{"series": "Oxygen vacancies in whole cells of amorphous In–Ga–Zn oxides in which Zn is 1/2 of the cations", "what_changes": "how much of the rest is Ga, in place of In, and the rate of cooling where the members' names differ in it", "about": "These values are gathered from the members' own records, and the series may have further members that aren't given here. A pair of members is compared in the methods that have both. The methods disagree on it if two put it in opposite orders, each by more than any stated margin, and it's otherwise too close to tell if one is within that margin. Signs are counted likewise. A percentage is null where the mean size is within the margin. Agreement between methods doesn't show that they're right.", "quantities": [{"quantity": "the mean over cells of the level (+2/0) between a cell's lowest forms, from the conduction edge, in eV", "methods_and_checks": ["Plane-wave PAW DFT, in periodic amorphous cells of about 72 metal atoms that a learned potential quenched and r²SCAN relaxed. r²SCAN found the structures, and the hybrids are single points there. DD-PBE0 has 1/ε∞ of exact exchange, and HISS is a double range-separated hybrid. \"HSE06, relaxed\" is no single point, but has each structure converged again in HSE06. The hybrids ran only at each cell's weightiest sites and saddles, of which there are mostly 10 to 25. The ionised vacancy's lowest site is the lowest of a search with a short anneal, net of any lasting gain that was found in the glass, and without changes that span the cell, which can lie lower. A neutral form counts only if it keeps its electrons, though one that gives them to the conduction band may lie lower. The methods share their cells, so they can agree on a difference that is only the cells' scatter, and the margin is only about one standard error of a difference. A formation energy has the Fermi level at the same method's conduction edge, with the atoms at rest, counts O from ½O₂ and H from ½H₂, and has Kumagai and Oba's correction for a charge's images, as the mean over the cell's converged structures at that charge. The level is the Fermi level at which the lowest forms that were found at the two charges tie, wherever they lie in the cell. It's counted from that edge, so one in the gap is negative. We found no measured thermodynamic level or formation energy of this defect in an amorphous film, so those and their trends with composition are unchecked. In crystalline ZnO, each method makes the vacancy deep, with no stable +1 charge, as is observed. Its filled level's depth there was 32% (1.0 eV) less than its absorption peak's energy in HSE06, which misses our bar of 0.8 eV, and 9 to 11% less in DD-PBE0 and HISS. With no bar set, 53 neutral vacancies' filled levels in amorphous InGaZnO₄ were compared with the mean optical depths of states in two sorts of transistor, which were put down to vacancies only by comparison with DFT. On average HSE06's were 17 and 31% too shallow, DD-PBE0's 36 and 13% too deep, and HISS's within 15%. HSE06's gap of amorphous InGaZnO₄ is 21% under measured ones, and DD-PBE0's and HISS's are 8 to 9% over."], "members": [{"member": "In:Ga:Zn = 1:0:1, cooled at 10 K/ps", "note": "7 cells have it, and the standard error is about 0.05. In 2 of those cells it rests on a trap that is shallow in r²SCAN, and half or more of such forms ionised in a larger cell.", "r²SCAN": 0.56, "HSE06": 0.38, "DD-PBE0": 0.08, "HISS": 0.08, "HSE06, relaxed": 0.34}, {"member": "In:Ga:Zn = 5:1:6, cooled at 10 K/ps", "note": "7 cells have it, and the standard error is about 0.05. In 2 of those cells it rests on a trap that is shallow in r²SCAN, and half or more of such forms ionised in a larger cell.", "r²SCAN": 0.55, "HSE06": 0.4, "DD-PBE0": 0.07, "HISS": 0.12, "HSE06, relaxed": 0.37}, {"member": "In:Ga:Zn = 2:1:3, cooled at 10 K/ps", "note": "7 cells have it, and the standard error is about 0.06. In 1 of those cells it rests on a trap that is shallow in r²SCAN, and half or more of such forms ionised in a larger cell.", "r²SCAN": 0.61, "HSE06": 0.46, "DD-PBE0": 0.12, "HISS": 0.21, "HSE06, relaxed": 0.42}, {"member": "In:Ga:Zn = 1:1:2, cooled at 30 K/ps", "note": "8 cells have it, and the standard error is about 0.05.", "r²SCAN": 0.25, "HSE06": 0.04, "DD-PBE0": -0.36, "HISS": -0.23, "HSE06, relaxed": 0.0}, {"member": "In:Ga:Zn = 0:1:1, cooled at 10 K/ps", "note": "8 cells have it, and the standard error is about 0.06.", "r²SCAN": 0.16, "HSE06": -0.09, "DD-PBE0": -0.58, "HISS": -0.37, "HSE06, relaxed": -0.1}], "agreement": {"margin": 0.09, "all methods": {"on_each_member's_sign": {"agree": 1, "disagree": 2, "too_close_to_tell": 2}, "on_each_pair's_order": {"agree": 6, "disagree": 0, "too_close_to_tell": 4}}, "HSE06 against r²SCAN": {"on_each_member's_sign": {"agree": 3, "disagree": 0, "too_close_to_tell": 2}, "on_each_pair's_order": {"agree": 6, "disagree": 0, "too_close_to_tell": 4}, "mean_difference": -0.188, "mean_absolute_difference_as_percent_of_the_mean_size": 44.1, "mean_absolute_difference_in_changes_between_members_as_percent_of_their_mean_size": 21.5}, "DD-PBE0 against r²SCAN": {"on_each_member's_sign": {"agree": 1, "disagree": 2, "too_close_to_tell": 2}, "on_each_pair's_order": {"agree": 6, "disagree": 0, "too_close_to_tell": 4}, "mean_difference": -0.56, "mean_absolute_difference_as_percent_of_the_mean_size": 131.5, "mean_absolute_difference_in_changes_between_members_as_percent_of_their_mean_size": 53.7}, "HISS against r²SCAN": {"on_each_member's_sign": {"agree": 2, "disagree": 2, "too_close_to_tell": 1}, "on_each_pair's_order": {"agree": 6, "disagree": 0, "too_close_to_tell": 4}, "mean_difference": -0.464, "mean_absolute_difference_as_percent_of_the_mean_size": 108.9, "mean_absolute_difference_in_changes_between_members_as_percent_of_their_mean_size": 25.6}, "HSE06, relaxed against r²SCAN": {"on_each_member's_sign": {"agree": 3, "disagree": 1, "too_close_to_tell": 1}, "on_each_pair's_order": {"agree": 6, "disagree": 0, "too_close_to_tell": 4}, "mean_difference": -0.22, "mean_absolute_difference_as_percent_of_the_mean_size": 51.6}}}, {"quantity": "the mean over cells of a cell's lowest formation energy at charge +2, with the Fermi level at the conduction edge, in eV", "methods_and_checks": ["Plane-wave PAW DFT, in periodic amorphous cells of about 72 metal atoms that a learned potential quenched and r²SCAN relaxed. r²SCAN found the structures, and the hybrids are single points there. DD-PBE0 has 1/ε∞ of exact exchange, and HISS is a double range-separated hybrid. \"HSE06, relaxed\" is no single point, but has each structure converged again in HSE06. The hybrids ran only at each cell's weightiest sites and saddles, of which there are mostly 10 to 25. The ionised vacancy's lowest site is the lowest of a search with a short anneal, net of any lasting gain that was found in the glass, and without changes that span the cell, which can lie lower. A neutral form counts only if it keeps its electrons, though one that gives them to the conduction band may lie lower. The methods share their cells, so they can agree on a difference that is only the cells' scatter, and the margin is only about one standard error of a difference. A formation energy has the Fermi level at the same method's conduction edge, with the atoms at rest, counts O from ½O₂ and H from ½H₂, and has Kumagai and Oba's correction for a charge's images, as the mean over the cell's converged structures at that charge. The level is the Fermi level at which the lowest forms that were found at the two charges tie, wherever they lie in the cell. It's counted from that edge, so one in the gap is negative. We found no measured thermodynamic level or formation energy of this defect in an amorphous film, so those and their trends with composition are unchecked. In crystalline ZnO, each method makes the vacancy deep, with no stable +1 charge, as is observed. Its filled level's depth there was 32% (1.0 eV) less than its absorption peak's energy in HSE06, which misses our bar of 0.8 eV, and 9 to 11% less in DD-PBE0 and HISS. With no bar set, 53 neutral vacancies' filled levels in amorphous InGaZnO₄ were compared with the mean optical depths of states in two sorts of transistor, which were put down to vacancies only by comparison with DFT. On average HSE06's were 17 and 31% too shallow, DD-PBE0's 36 and 13% too deep, and HISS's within 15%. HSE06's gap of amorphous InGaZnO₄ is 21% under measured ones, and DD-PBE0's and HISS's are 8 to 9% over."], "members": [{"member": "In:Ga:Zn = 1:0:1, cooled at 10 K/ps", "note": "7 cells have it, and the standard error is about 0.09.", "r²SCAN": 1.43, "HSE06": 1.49, "DD-PBE0": 2.1, "HISS": 2.38, "HSE06, relaxed": 1.56}, {"member": "In:Ga:Zn = 5:1:6, cooled at 10 K/ps", "note": "7 cells have it, and the standard error is about 0.14.", "r²SCAN": 1.56, "HSE06": 1.66, "DD-PBE0": 2.34, "HISS": 2.63, "HSE06, relaxed": 1.73}, {"member": "In:Ga:Zn = 2:1:3, cooled at 10 K/ps", "note": "7 cells have it, and the standard error is about 0.14.", "r²SCAN": 1.49, "HSE06": 1.57, "DD-PBE0": 2.27, "HISS": 2.41, "HSE06, relaxed": 1.63}, {"member": "In:Ga:Zn = 1:1:2, cooled at 30 K/ps", "note": "8 cells have it, and the standard error is about 0.09.", "r²SCAN": 2.15, "HSE06": 2.38, "DD-PBE0": 3.25, "HISS": 3.32, "HSE06, relaxed": 2.45}, {"member": "In:Ga:Zn = 0:1:1, cooled at 10 K/ps", "note": "8 cells have it, and the standard error is about 0.11.", "r²SCAN": 2.76, "HSE06": 3.08, "DD-PBE0": 4.17, "HISS": 4.0, "HSE06, relaxed": 3.11}], "agreement": {"margin": 0.19, "all methods": {"on_each_member's_sign": {"agree": 5, "disagree": 0}, "on_each_pair's_order": {"agree": 7, "disagree": 0, "too_close_to_tell": 3}}, "HSE06 against r²SCAN": {"on_each_member's_sign": {"agree": 5, "disagree": 0}, "on_each_pair's_order": {"agree": 7, "disagree": 0, "too_close_to_tell": 3}, "mean_difference": 0.158, "mean_absolute_difference_as_percent_of_the_mean_size": 8.4, "mean_absolute_difference_in_changes_between_members_as_percent_of_their_mean_size": 20.2}, "DD-PBE0 against r²SCAN": {"on_each_member's_sign": {"agree": 5, "disagree": 0}, "on_each_pair's_order": {"agree": 7, "disagree": 0, "too_close_to_tell": 3}, "mean_difference": 0.948, "mean_absolute_difference_as_percent_of_the_mean_size": 50.5, "mean_absolute_difference_in_changes_between_members_as_percent_of_their_mean_size": 54.2}, "HISS against r²SCAN": {"on_each_member's_sign": {"agree": 5, "disagree": 0}, "on_each_pair's_order": {"agree": 7, "disagree": 0, "too_close_to_tell": 3}, "mean_difference": 1.07, "mean_absolute_difference_as_percent_of_the_mean_size": 57.0, "mean_absolute_difference_in_changes_between_members_as_percent_of_their_mean_size": 25.9}, "HSE06, relaxed against r²SCAN": {"on_each_member's_sign": {"agree": 5, "disagree": 0}, "on_each_pair's_order": {"agree": 7, "disagree": 0, "too_close_to_tell": 3}, "mean_difference": 0.218, "mean_absolute_difference_as_percent_of_the_mean_size": 11.6, "mean_absolute_difference_in_changes_between_members_as_percent_of_their_mean_size": 18.1}}}, {"quantity": "the mean over cells of a cell's lowest formation energy at charge 0, with the Fermi level at the conduction edge, in eV", "methods_and_checks": ["Plane-wave PAW DFT, in periodic amorphous cells of about 72 metal atoms that a learned potential quenched and r²SCAN relaxed. r²SCAN found the structures, and the hybrids are single points there. DD-PBE0 has 1/ε∞ of exact exchange, and HISS is a double range-separated hybrid. \"HSE06, relaxed\" is no single point, but has each structure converged again in HSE06. The hybrids ran only at each cell's weightiest sites and saddles, of which there are mostly 10 to 25. The ionised vacancy's lowest site is the lowest of a search with a short anneal, net of any lasting gain that was found in the glass, and without changes that span the cell, which can lie lower. A neutral form counts only if it keeps its electrons, though one that gives them to the conduction band may lie lower. The methods share their cells, so they can agree on a difference that is only the cells' scatter, and the margin is only about one standard error of a difference. A formation energy has the Fermi level at the same method's conduction edge, with the atoms at rest, counts O from ½O₂ and H from ½H₂, and has Kumagai and Oba's correction for a charge's images, as the mean over the cell's converged structures at that charge. The level is the Fermi level at which the lowest forms that were found at the two charges tie, wherever they lie in the cell. It's counted from that edge, so one in the gap is negative. We found no measured thermodynamic level or formation energy of this defect in an amorphous film, so those and their trends with composition are unchecked. In crystalline ZnO, each method makes the vacancy deep, with no stable +1 charge, as is observed. Its filled level's depth there was 32% (1.0 eV) less than its absorption peak's energy in HSE06, which misses our bar of 0.8 eV, and 9 to 11% less in DD-PBE0 and HISS. With no bar set, 53 neutral vacancies' filled levels in amorphous InGaZnO₄ were compared with the mean optical depths of states in two sorts of transistor, which were put down to vacancies only by comparison with DFT. On average HSE06's were 17 and 31% too shallow, DD-PBE0's 36 and 13% too deep, and HISS's within 15%. HSE06's gap of amorphous InGaZnO₄ is 21% under measured ones, and DD-PBE0's and HISS's are 8 to 9% over."], "members": [{"member": "In:Ga:Zn = 1:0:1, cooled at 10 K/ps", "note": "7 cells have it, and the standard error is about 0.08.", "r²SCAN": 2.54, "HSE06": 2.25, "DD-PBE0": 2.26, "HISS": 2.54, "HSE06, relaxed": 2.23}, {"member": "In:Ga:Zn = 5:1:6, cooled at 10 K/ps", "note": "7 cells have it, and the standard error is about 0.08.", "r²SCAN": 2.67, "HSE06": 2.46, "DD-PBE0": 2.49, "HISS": 2.86, "HSE06, relaxed": 2.46}, {"member": "In:Ga:Zn = 2:1:3, cooled at 10 K/ps", "note": "7 cells have it, and the standard error is about 0.06.", "r²SCAN": 2.72, "HSE06": 2.48, "DD-PBE0": 2.51, "HISS": 2.83, "HSE06, relaxed": 2.48}, {"member": "In:Ga:Zn = 1:1:2, cooled at 30 K/ps", "note": "8 cells have it, and the standard error is about 0.06.", "r²SCAN": 2.65, "HSE06": 2.46, "DD-PBE0": 2.52, "HISS": 2.86, "HSE06, relaxed": 2.45}, {"member": "In:Ga:Zn = 0:1:1, cooled at 10 K/ps", "note": "8 cells have it, and the standard error is about 0.04.", "r²SCAN": 3.08, "HSE06": 2.91, "DD-PBE0": 3.0, "HISS": 3.26, "HSE06, relaxed": 2.9}], "agreement": {"margin": 0.11, "all methods": {"on_each_member's_sign": {"agree": 5, "disagree": 0}, "on_each_pair's_order": {"agree": 6, "disagree": 0, "too_close_to_tell": 4}}, "HSE06 against r²SCAN": {"on_each_member's_sign": {"agree": 5, "disagree": 0}, "on_each_pair's_order": {"agree": 6, "disagree": 0, "too_close_to_tell": 4}, "mean_difference": -0.22, "mean_absolute_difference_as_percent_of_the_mean_size": 8.1, "mean_absolute_difference_in_changes_between_members_as_percent_of_their_mean_size": 25.2}, "DD-PBE0 against r²SCAN": {"on_each_member's_sign": {"agree": 5, "disagree": 0}, "on_each_pair's_order": {"agree": 6, "disagree": 0, "too_close_to_tell": 4}, "mean_difference": -0.176, "mean_absolute_difference_as_percent_of_the_mean_size": 6.4, "mean_absolute_difference_in_changes_between_members_as_percent_of_their_mean_size": 41.7}, "HISS against r²SCAN": {"on_each_member's_sign": {"agree": 5, "disagree": 0}, "on_each_pair's_order": {"agree": 6, "disagree": 0, "too_close_to_tell": 4}, "mean_difference": 0.138, "mean_absolute_difference_as_percent_of_the_mean_size": 5.1, "mean_absolute_difference_in_changes_between_members_as_percent_of_their_mean_size": 43.5}, "HSE06, relaxed against r²SCAN": {"on_each_member's_sign": {"agree": 5, "disagree": 0}, "on_each_pair's_order": {"agree": 6, "disagree": 0, "too_close_to_tell": 4}, "mean_difference": -0.228, "mean_absolute_difference_as_percent_of_the_mean_size": 8.3, "mean_absolute_difference_in_changes_between_members_as_percent_of_their_mean_size": 26.1}}}, {"quantity": "the mean over cells of the long-range barrier at charge +2, in eV", "methods_and_checks": ["Plane-wave PAW DFT, in periodic amorphous cells of about 72 metal atoms that a learned potential quenched and r²SCAN relaxed. r²SCAN found the structures, and the hybrids are single points there. DD-PBE0 has 1/ε∞ of exact exchange, and HISS is a double range-separated hybrid. \"HSE06, relaxed\" is no single point, but has each structure converged again in HSE06. The hybrids ran only at each cell's weightiest sites and saddles, of which there are mostly 10 to 25. The ionised vacancy's lowest site is the lowest of a search with a short anneal, net of any lasting gain that was found in the glass, and without changes that span the cell, which can lie lower. A neutral form counts only if it keeps its electrons, though one that gives them to the conduction band may lie lower. The methods share their cells, so they can agree on a difference that is only the cells' scatter, and the margin is only about one standard error of a difference. D is the diffusivity of one defect of charge +2 on a cell's network of hops, and the barrier is that of the lowest way across it. D is the vacancy's, as the net flow of O that it carries, and not a tracer's. D at the edge is for the Fermi level at the conduction edge, if the ionised vacancy freely becomes the cell's lowest neutral one, which is assumed not to move. That one's hops would raise it, and a lower neutral form would lower it. It leaves out the charge +1, and the change in vibrations between those two. We found no measured barrier or rate that is known to be this defect's, so these values are unchecked. Models of films' anneals and transistors' drift that were built on like calculations have missed their tests against measurements."], "members": [{"member": "In:Ga:Zn = 1:0:1, cooled at 10 K/ps", "note": "7 cells have it, and the standard error is about 0.05.", "r²SCAN": 1.17, "HSE06": 1.27, "DD-PBE0": 1.27, "HISS": 1.47, "HSE06, relaxed": 1.25}, {"member": "In:Ga:Zn = 5:1:6, cooled at 10 K/ps", "note": "7 cells have it, and the standard error is about 0.07.", "r²SCAN": 1.18, "HSE06": 1.27, "DD-PBE0": 1.27, "HISS": 1.38, "HSE06, relaxed": 1.27}, {"member": "In:Ga:Zn = 2:1:3, cooled at 10 K/ps", "note": "7 cells have it, and the standard error is about 0.11.", "r²SCAN": 1.36, "HSE06": 1.42, "DD-PBE0": 1.43, "HISS": 1.6, "HSE06, relaxed": 1.42}, {"member": "In:Ga:Zn = 1:1:2, cooled at 30 K/ps", "note": "8 cells have it, and the standard error is about 0.06.", "r²SCAN": 1.28, "HSE06": 1.34, "DD-PBE0": 1.38, "HISS": 1.53, "HSE06, relaxed": 1.34}, {"member": "In:Ga:Zn = 0:1:1, cooled at 10 K/ps", "note": "8 cells have it, and the standard error is about 0.08.", "r²SCAN": 1.75, "HSE06": 1.84, "DD-PBE0": 1.89, "HISS": 2.02, "HSE06, relaxed": 1.84}], "agreement": {"margin": 0.15, "all methods": {"on_each_member's_sign": {"agree": 5, "disagree": 0}, "on_each_pair's_order": {"agree": 4, "disagree": 0, "too_close_to_tell": 6}}, "HSE06 against r²SCAN": {"on_each_member's_sign": {"agree": 5, "disagree": 0}, "on_each_pair's_order": {"agree": 4, "disagree": 0, "too_close_to_tell": 6}, "mean_difference": 0.08, "mean_absolute_difference_as_percent_of_the_mean_size": 5.9, "mean_absolute_difference_in_changes_between_members_as_percent_of_their_mean_size": 8.2}, "DD-PBE0 against r²SCAN": {"on_each_member's_sign": {"agree": 5, "disagree": 0}, "on_each_pair's_order": {"agree": 6, "disagree": 0, "too_close_to_tell": 4}, "mean_difference": 0.1, "mean_absolute_difference_as_percent_of_the_mean_size": 7.4, "mean_absolute_difference_in_changes_between_members_as_percent_of_their_mean_size": 11.2}, "HISS against r²SCAN": {"on_each_member's_sign": {"agree": 5, "disagree": 0}, "on_each_pair's_order": {"agree": 5, "disagree": 0, "too_close_to_tell": 5}, "mean_difference": 0.252, "mean_absolute_difference_as_percent_of_the_mean_size": 18.7}, "HSE06, relaxed against r²SCAN": {"on_each_member's_sign": {"agree": 5, "disagree": 0}, "on_each_pair's_order": {"agree": 5, "disagree": 0, "too_close_to_tell": 5}, "mean_difference": 0.076, "mean_absolute_difference_as_percent_of_the_mean_size": 5.6, "mean_absolute_difference_in_changes_between_members_as_percent_of_their_mean_size": 6.7}}}, {"quantity": "the mean over cells of the formation energy at charge +2 at the top of the lowest way of hops across a cell, with the Fermi level at the conduction edge, in eV", "methods_and_checks": ["Plane-wave PAW DFT, in periodic amorphous cells of about 72 metal atoms that a learned potential quenched and r²SCAN relaxed. r²SCAN found the structures, and the hybrids are single points there. DD-PBE0 has 1/ε∞ of exact exchange, and HISS is a double range-separated hybrid. \"HSE06, relaxed\" is no single point, but has each structure converged again in HSE06. The hybrids ran only at each cell's weightiest sites and saddles, of which there are mostly 10 to 25. The ionised vacancy's lowest site is the lowest of a search with a short anneal, net of any lasting gain that was found in the glass, and without changes that span the cell, which can lie lower. A neutral form counts only if it keeps its electrons, though one that gives them to the conduction band may lie lower. The methods share their cells, so they can agree on a difference that is only the cells' scatter, and the margin is only about one standard error of a difference. A formation energy has the Fermi level at the same method's conduction edge, with the atoms at rest, counts O from ½O₂ and H from ½H₂, and has Kumagai and Oba's correction for a charge's images, as the mean over the cell's converged structures at that charge. The level is the Fermi level at which the lowest forms that were found at the two charges tie, wherever they lie in the cell. It's counted from that edge, so one in the gap is negative. We found no measured barrier or rate that is known to be this defect's, so these values are unchecked. Models of films' anneals and transistors' drift that were built on like calculations have missed their tests against measurements."], "members": [{"member": "In:Ga:Zn = 1:0:1, cooled at 10 K/ps", "note": "7 cells have it, and the standard error is about 0.10.", "r²SCAN": 2.6, "HSE06": 2.77, "DD-PBE0": 3.37, "HISS": 3.85, "HSE06, relaxed": 2.82}, {"member": "In:Ga:Zn = 5:1:6, cooled at 10 K/ps", "note": "7 cells have it, and the standard error is about 0.11.", "r²SCAN": 2.75, "HSE06": 2.94, "DD-PBE0": 3.61, "HISS": 4.01, "HSE06, relaxed": 3.0}, {"member": "In:Ga:Zn = 2:1:3, cooled at 10 K/ps", "note": "7 cells have it, and the standard error is about 0.13.", "r²SCAN": 2.85, "HSE06": 2.99, "DD-PBE0": 3.7, "HISS": 4.01, "HSE06, relaxed": 3.05}, {"member": "In:Ga:Zn = 1:1:2, cooled at 30 K/ps", "note": "8 cells have it, and the standard error is about 0.07.", "r²SCAN": 3.43, "HSE06": 3.73, "DD-PBE0": 4.63, "HISS": 4.85, "HSE06, relaxed": 3.79}, {"member": "In:Ga:Zn = 0:1:1, cooled at 10 K/ps", "note": "8 cells have it, and the standard error is about 0.07.", "r²SCAN": 4.51, "HSE06": 4.92, "DD-PBE0": 6.06, "HISS": 6.02, "HSE06, relaxed": 4.95}], "agreement": {"margin": 0.18, "all methods": {"on_each_member's_sign": {"agree": 5, "disagree": 0}, "on_each_pair's_order": {"agree": 7, "disagree": 0, "too_close_to_tell": 3}}, "HSE06 against r²SCAN": {"on_each_member's_sign": {"agree": 5, "disagree": 0}, "on_each_pair's_order": {"agree": 8, "disagree": 0, "too_close_to_tell": 2}, "mean_difference": 0.242, "mean_absolute_difference_as_percent_of_the_mean_size": 7.5}, "DD-PBE0 against r²SCAN": {"on_each_member's_sign": {"agree": 5, "disagree": 0}, "on_each_pair's_order": {"agree": 8, "disagree": 0, "too_close_to_tell": 2}, "mean_difference": 1.05, "mean_absolute_difference_as_percent_of_the_mean_size": 32.4, "mean_absolute_difference_in_changes_between_members_as_percent_of_their_mean_size": 42.4}, "HISS against r²SCAN": {"on_each_member's_sign": {"agree": 5, "disagree": 0}, "on_each_pair's_order": {"agree": 7, "disagree": 0, "too_close_to_tell": 3}, "mean_difference": 1.32, "mean_absolute_difference_as_percent_of_the_mean_size": 40.9, "mean_absolute_difference_in_changes_between_members_as_percent_of_their_mean_size": 19.3}, "HSE06, relaxed against r²SCAN": {"on_each_member's_sign": {"agree": 5, "disagree": 0}, "on_each_pair's_order": {"agree": 8, "disagree": 0, "too_close_to_tell": 2}, "mean_difference": 0.294, "mean_absolute_difference_as_percent_of_the_mean_size": 9.1, "mean_absolute_difference_in_changes_between_members_as_percent_of_their_mean_size": 13.8}}}, {"quantity": "the mean over cells of log10 of D, in cm²/s, at 300 °C", "methods_and_checks": ["Plane-wave PAW DFT, in periodic amorphous cells of about 72 metal atoms that a learned potential quenched and r²SCAN relaxed. r²SCAN found the structures, and the hybrids are single points there. DD-PBE0 has 1/ε∞ of exact exchange, and HISS is a double range-separated hybrid. \"HSE06, relaxed\" is no single point, but has each structure converged again in HSE06. The hybrids ran only at each cell's weightiest sites and saddles, of which there are mostly 10 to 25. The ionised vacancy's lowest site is the lowest of a search with a short anneal, net of any lasting gain that was found in the glass, and without changes that span the cell, which can lie lower. A neutral form counts only if it keeps its electrons, though one that gives them to the conduction band may lie lower. The methods share their cells, so they can agree on a difference that is only the cells' scatter, and the margin is only about one standard error of a difference. D is the diffusivity of one defect of charge +2 on a cell's network of hops, and the barrier is that of the lowest way across it. D is the vacancy's, as the net flow of O that it carries, and not a tracer's. D at the edge is for the Fermi level at the conduction edge, if the ionised vacancy freely becomes the cell's lowest neutral one, which is assumed not to move. That one's hops would raise it, and a lower neutral form would lower it. It leaves out the charge +1, and the change in vibrations between those two. We found no measured barrier or rate that is known to be this defect's, so these values are unchecked. Models of films' anneals and transistors' drift that were built on like calculations have missed their tests against measurements."], "members": [{"member": "In:Ga:Zn = 1:0:1, cooled at 10 K/ps", "note": "7 cells have it, and the standard error is about 0.4.", "r²SCAN": -12.4, "HSE06": -12.9, "DD-PBE0": -12.9, "HISS": -13.9, "HSE06, relaxed": -12.7}, {"member": "In:Ga:Zn = 5:1:6, cooled at 10 K/ps", "note": "7 cells have it, and the standard error is about 0.8.", "r²SCAN": -12.0, "HSE06": -12.3, "DD-PBE0": -12.3, "HISS": -12.9, "HSE06, relaxed": -12.3}, {"member": "In:Ga:Zn = 2:1:3, cooled at 10 K/ps", "note": "7 cells have it, and the standard error is about 1.1.", "r²SCAN": -12.9, "HSE06": -13.5, "HSE06, relaxed": -13.5}, {"member": "In:Ga:Zn = 1:1:2, cooled at 30 K/ps", "note": "8 cells have it, and the standard error is about 0.4.", "r²SCAN": -12.5, "HSE06": -12.5, "DD-PBE0": -12.7, "HSE06, relaxed": -12.6}, {"member": "In:Ga:Zn = 0:1:1, cooled at 10 K/ps", "note": "8 cells have it, and the standard error is about 0.7."}]}, {"quantity": "the mean over cells of log10 of D at the edge, in cm²/s, at 300 °C", "methods_and_checks": ["Plane-wave PAW DFT, in periodic amorphous cells of about 72 metal atoms that a learned potential quenched and r²SCAN relaxed. r²SCAN found the structures, and the hybrids are single points there. DD-PBE0 has 1/ε∞ of exact exchange, and HISS is a double range-separated hybrid. \"HSE06, relaxed\" is no single point, but has each structure converged again in HSE06. The hybrids ran only at each cell's weightiest sites and saddles, of which there are mostly 10 to 25. The ionised vacancy's lowest site is the lowest of a search with a short anneal, net of any lasting gain that was found in the glass, and without changes that span the cell, which can lie lower. A neutral form counts only if it keeps its electrons, though one that gives them to the conduction band may lie lower. The methods share their cells, so they can agree on a difference that is only the cells' scatter, and the margin is only about one standard error of a difference. D is the diffusivity of one defect of charge +2 on a cell's network of hops, and the barrier is that of the lowest way across it. D is the vacancy's, as the net flow of O that it carries, and not a tracer's. D at the edge is for the Fermi level at the conduction edge, if the ionised vacancy freely becomes the cell's lowest neutral one, which is assumed not to move. That one's hops would raise it, and a lower neutral form would lower it. It leaves out the charge +1, and the change in vibrations between those two. We found no measured barrier or rate that is known to be this defect's, so these values are unchecked. Models of films' anneals and transistors' drift that were built on like calculations have missed their tests against measurements."], "members": [{"member": "In:Ga:Zn = 1:0:1, cooled at 10 K/ps", "note": "7 cells have it, and the standard error is about 0.5.", "r²SCAN": -12.4, "HSE06": -12.9, "DD-PBE0": -13.1, "HISS": -14.1, "HSE06, relaxed": -12.7}, {"member": "In:Ga:Zn = 5:1:6, cooled at 10 K/ps", "note": "7 cells have it, and the standard error is about 0.7.", "r²SCAN": -12.0, "HSE06": -12.3, "DD-PBE0": -12.5, "HISS": -13.1, "HSE06, relaxed": -12.3}, {"member": "In:Ga:Zn = 2:1:3, cooled at 10 K/ps", "note": "7 cells have it, and the standard error is about 1.1.", "r²SCAN": -12.9, "HSE06": -13.5, "DD-PBE0": -13.8, "HSE06, relaxed": -13.5}, {"member": "In:Ga:Zn = 1:1:2, cooled at 30 K/ps", "note": "8 cells have it, and the standard error is about 0.5.", "r²SCAN": -12.5}, {"member": "In:Ga:Zn = 0:1:1, cooled at 10 K/ps", "note": "8 cells have it, and the standard error is about 0.6."}]}]}